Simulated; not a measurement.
{"series": "Capture at the levels of H_i in polar orthorhombic HfO₂", "what_changes": "the charge", "about": "These values are gathered from the members' own records, and the series may have further members that aren't given here. A pair of members is compared in the methods that have both. The methods disagree on it if two put it in opposite orders, each by more than any stated margin, and it's otherwise too close to tell if one is within that margin. Signs are counted likewise. A percentage is null where the mean size is within the margin. Agreement between methods doesn't show that they're right.", "quantities": [{"quantity": "the level above the valence band, in eV", "methods_and_checks": ["DFT, in supercells of 120 to 224 sites, with the screened hybrid HSE06, r²SCAN with 1/ε∞ of exact exchange (DD-r²SCAN), the middle-range hybrid HISS and plain r²SCAN. Each has its own band edges and its own curves, along the line between the two charges' minima. A small v is a vacancy. HSE06's levels passed their lab check, missing 55 measured ones, mostly in Si, Ge and GaN, by 0.13 eV on average (10% of the gap), while HISS's and r²SCAN's failed it. HSE06's differences within a host missed by 0.14 eV, nearly their own mean size, its only three in oxides were about 0.4 eV too shallow, and no gate oxide or silicon nitride was checked."], "members": [{"member": "(+1/0)", "note": "0 is never the stable charge.", "HSE06": 5.49, "DD-r²SCAN": 5.93, "HISS": 6.27, "r²SCAN": 4.6}, {"member": "(0/-1)", "note": "0 is never the stable charge. Its own record has further notes.", "HSE06": 2.58, "DD-r²SCAN": 3.02, "HISS": 3.15, "r²SCAN": 1.87}], "agreement": {"margin": 0.03, "all methods": {"on_each_member's_sign": {"agree": 2, "disagree": 0}, "on_each_pair's_order": {"disagree": 0}}, "DD-r²SCAN against HSE06": {"on_each_member's_sign": {"agree": 2, "disagree": 0}, "on_each_pair's_order": {"disagree": 0}, "mean_difference": 0.44, "mean_absolute_difference_as_percent_of_the_mean_size": 10.9, "mean_absolute_difference_in_changes_between_members_as_percent_of_their_mean_size": 0.0}, "HISS against HSE06": {"on_each_member's_sign": {"agree": 2, "disagree": 0}, "on_each_pair's_order": {"disagree": 0}, "mean_difference": 0.675, "mean_absolute_difference_as_percent_of_the_mean_size": 16.7, "mean_absolute_difference_in_changes_between_members_as_percent_of_their_mean_size": 7.2}, "r²SCAN against HSE06": {"on_each_member's_sign": {"agree": 2, "disagree": 0}, "on_each_pair's_order": {"disagree": 0}, "mean_difference": -0.8, "mean_absolute_difference_as_percent_of_the_mean_size": 19.8, "mean_absolute_difference_in_changes_between_members_as_percent_of_their_mean_size": 6.2}}}, {"quantity": "the mean of the two charges' relaxation energies, in eV", "methods_and_checks": ["DFT, in supercells of 120 to 224 sites, with the screened hybrid HSE06, r²SCAN with 1/ε∞ of exact exchange (DD-r²SCAN), the middle-range hybrid HISS and plain r²SCAN. Each has its own band edges and its own curves, along the line between the two charges' minima. A small v is a vacancy. These missed their lab check: 20 in HSE06, mostly in GaN, were too large by 0.17 eV on average (53% of their mean), as an offset and not a factor, though changes within a host were good to 28%."], "members": [{"member": "(+1/0)", "note": "0 is never the stable charge. HSE06's, DD-r²SCAN's, HISS's and r²SCAN's rest on an extended curve.", "HSE06": 1.45, "DD-r²SCAN": 1.44, "HISS": 1.44}, {"member": "(0/-1)", "note": "0 is never the stable charge. Its own record has further notes.", "HSE06": 2.16, "DD-r²SCAN": 2.2, "HISS": 2.31, "r²SCAN": 1.96}]}, {"quantity": "the classical barrier to capturing an electron, in eV, where the level is in the gap and the curves give one under 2.5", "methods_and_checks": ["DFT, in supercells of 120 to 224 sites, with the screened hybrid HSE06, r²SCAN with 1/ε∞ of exact exchange (DD-r²SCAN), the middle-range hybrid HISS and plain r²SCAN. Each has its own band edges and its own curves, along the line between the two charges' minima. A small v is a vacancy. These missed their lab check: half of 16 in HSE06 were 0.12 to 2.3 eV where the measured activation energy is under 0.09, so a high one doesn't show that the real capture is slow."], "members": [{"member": "(+1/0)", "note": "0 is never the stable charge. HSE06's, DD-r²SCAN's, HISS's and r²SCAN's rest on an extended curve.", "DD-r²SCAN": 0.01, "HISS": 0.07}, {"member": "(0/-1)", "note": "0 is never the stable charge. Its own record has further notes. HSE06's, DD-r²SCAN's and r²SCAN's rest on an extended curve.", "HSE06": 0.08, "r²SCAN": 0.07}]}, {"quantity": "the classical barrier to capturing a hole, in eV, where the level is in the gap and the curves give one under 2.5", "methods_and_checks": ["DFT, in supercells of 120 to 224 sites, with the screened hybrid HSE06, r²SCAN with 1/ε∞ of exact exchange (DD-r²SCAN), the middle-range hybrid HISS and plain r²SCAN. Each has its own band edges and its own curves, along the line between the two charges' minima. A small v is a vacancy. These missed their lab check: half of 16 in HSE06 were 0.12 to 2.3 eV where the measured activation energy is under 0.09, so a high one doesn't show that the real capture is slow."], "members": [{"member": "(+1/0)", "note": "0 is never the stable charge. HSE06's, DD-r²SCAN's and r²SCAN's rest on an extended curve."}, {"member": "(0/-1)", "note": "0 is never the stable charge. Its own record has further notes. DD-r²SCAN's, HISS's and r²SCAN's rest on an extended curve.", "r²SCAN": 0.01}]}]}